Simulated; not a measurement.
{"formula": "Bi2Se", "space_group": "P-3m1", "property": "pair of antisites", "of": {"defect": "Bi and Se on each other's sites", "charge": 0}, "method": {"name": "r²SCAN+rVV10 supercell, relaxed in a fixed cell", "program": "dft", "known_error": "It wasn't checked against measurement; in our tests larger cells changed it by up to 0.52 eV, and may change it by more where the two atoms aren't neighbours or leave their sites."}, "notes": ["Two nearby atoms of unlike elements, from among Bi and Se, were exchanged in a supercell of 84 atoms that repeats every 11.2 Å, and all atoms were relaxed in the fixed cell.", "An element's sites are numbered in the order in which the structure lists them.", "The values leave out spin–orbit coupling."], "caution": "The crystal's structure or ground state is in some doubt; see the notes after the results.", "structure": {"cell": {"a": 4.219, "c": 24.126}, "sites": [["Bi", "2c", 0, 0, 0.1301], ["Bi", "2d", "1/3", "2/3", 0.054], ["Bi", "2d", "1/3", "2/3", 0.2937], ["Bi", "2d", "1/3", "2/3", 0.5378], ["Se", "2c", 0, 0, 0.3616], ["Se", "2d", "1/3", "2/3", 0.7774]], "relaxed_in": "r²SCAN+rVV10", "starting_structure": "a calculated one from the Materials Project"}, "values": {"energy_to_exchange_two_nearby_atoms_eV": -0.23}, "ground_state": {"method": "r²SCAN+rVV10", "program": "dft", "energy_above_hull_meV_per_atom": 58, "magnetic_order": "none"}, "notes_on_the_results": {"notes": ["The cheapest pair is Bi2–Se1 (7.81 Å), whose exchange takes −0.23 eV. Since that is below zero, the crystal is lower with some atoms exchanged than in this order.", "The mean distance to the atoms that were nearest to each site goes from 3.05 to 2.83 Å with Se on Bi2's site (3 Bi) and from 2.94 to 3.57 Å with Bi on Se1's site (3 Bi). The distances that shorten by 0.4 Å or more, to under 3.6 Å, are 3 Bi–Se from 3.44 to 2.89 Å. One Bi atom moves by 0.8 Å.", "A learned potential (PET-OMat) gave DFT its first guesses, and found no other low minimum by pushing the atoms around this pair, leaving aside any in which it goes back. Also relaxed: Bi4–Se1 (3.44 Å), 0.12 eV higher; Bi2–Se2 (4.74 Å), 0.39 eV higher; Bi1–Se1 (5.59 Å), 0.44 eV higher; Bi4–Se2 (5.78 Å), 0.53 eV higher; Bi1–Se2 (3.30 Å), 0.74 eV higher. Part of that comparison is only on the relaxation's coarser k-points. Further pairs were relaxed only with that potential, which puts Bi3–Se1 (2.94 Å) and Bi3–Se2 (2.98 Å) higher, though it can misrank them. The relaxation kept any symmetry that the pair has, which may be all that stops its atoms from going back.", "The remaining notes are on the crystal's structure and ground state.", "Learned potentials relaxed some other structures of this formula and put them higher, and DFT didn't calculate them, so one may still be lower."]}, "run_times": {"this_property": ["The learned potential PET-OMat, relaxations of a supercell with an antisite pair (84 atoms, 8 defect positions): 55 s on 16 vCPUs (AMD EPYC).", "r²SCAN+rVV10 relaxation in a fixed cell, 7 runs (84 atoms, 12 k-points): from 3.8 min (7 steps) to 7.5 min (9 steps) on 16 vCPUs, summing to 39 min.", "r²SCAN+rVV10 single point, 2 runs (12 atoms): 46 s (84 k-points) and 1.8 min (504 k-points) on 4 vCPUs (Intel Xeon).", "r²SCAN+rVV10 single point, 3 runs (84 atoms, 72 k-points): 7.4 to 9.4 min each on 16 vCPUs (AMD EPYC), summing to 26 min.", "Together these used 18 vCPU-hours.", "Its runs, timed or not, include those on the perfect crystal."]}}